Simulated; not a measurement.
{"formula": "Ca3Be6(B3O10)(BO3)2F", "space_group": "P6_3/m", "property": "Bader charges", "method": {"name": "r²SCAN, with Bader's analysis of the density", "program": "our DFT code", "known_error": "In our tests on over 100 crystals, our DFT code's and VASP's mean charges of an element differed by 0.01 e in the median, and by about 0.3 e at most, in perchlorates, where our DFT code's match a calculation with all the electrons."}, "notes": ["Sites are numbered by element in the order of the structure's list, and are given only where an element's atoms differ by 0.05 e or more.", "A Bader charge is not an oxidation state: in a salt it's usually smaller, and in an alloy it also counts how the atoms share the space.", "Our own script averages the atoms' charges, and gives any maximum of the density on a bond between two like atoms of a non-metal or metalloid to those atoms.", "The remaining notes are on the crystal's structure and ground state.", "The gap in r²SCAN is typically 20 to 30% too narrow, by our tests."], "values": {"mean_charges_e": {"Ca": 1.64, "Be": 1.76, "B": 2.43, "O": -1.67, "F": -0.84}, "charges_of_unlike_sites_e": {"O1": -1.63, "O2": -1.68, "O3": -1.69, "O4": -1.66}, "mean_basin_volumes_Å3": {"Ca": 11.5, "Be": 1.4, "B": 1.3, "O": 13.0, "F": 12.1}}, "structure": {"cell": {"a": 8.964, "c": 7.74}, "sites": [["Ca", "6h", 0.0476, 0.5106, 0.25], ["Be", "12i", 0.1438, 0.8207, 0.5714], ["B", "4f", "1/3", "2/3", 0.5551], ["B", "6h", 0.0883, 0.8914, 0.25], ["O", "2a", 0, 0, 0.25], ["O", "6h", 0.2886, 0.2336, 0.25], ["O", "12i", 0.0645, 0.2666, 0.0999], ["O", "12i", 0.1757, 0.6584, 0.5566], ["F", "2c", "1/3", "2/3", 0.25]], "relaxed_in": "r²SCAN", "starting_structure": "a measured one from the Crystallography Open Database"}, "ground_state": {"method": "r²SCAN", "program": "our DFT code", "energy_above_hull_meV_per_atom": 0, "magnetic_order": "none"}, "run_times": {"this_property": ["Our DFT code, r²SCAN single point with Bader charges (62 atoms, 5×5×5 k-mesh): 35 s on 16 vCPUs (AMD EPYC)."]}}